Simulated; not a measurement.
{"formula": "Rb2CdCl4", "space_group": "I4/mmm", "property": "dielectric response", "method": {"name": "r²SCAN perturbation theory for the field, and r²SCAN+rVV10 finite displacements for the vibrations, at 0 K", "program": "dft", "known_error": "In our tests against measurements, in r²SCAN, electronic permittivities of main-group and closed-shell compounds were typically 4% too high (65 crystals), and static ones under 20 were 4% off (85, mostly measured at room temperature)."}, "notes": ["The indices and the reflectance, at normal incidence, hold well below the gap and above the vibrations, and the polarisability is by Clausius and Mossotti's relation. A single permittivity is a mean over directions, and the single index and the reflectance follow from the mean electronic permittivity. The principal indices are listed lowest first, and the birefringence is their spread.", "Tensors have x along a and y in the plane of a and b, and a Born tensor is that of the atom at its site's listed position, with a row for each direction of the field. An element's sites are numbered in the structure's order.", "The listed frequencies are harmonic, at Γ and transverse, with each degenerate set given once. Stability away from Γ wasn't calculated.", "The remaining notes are on the crystal's structure and ground state.", "The gap of a halide in r²SCAN+rVV10 is typically 25 to 35% too narrow, by our tests."], "caution": "The crystal's structure or ground state is in some doubt; see the notes after the results.", "structure": {"cell": {"a": 5.17, "c": 16.116}, "sites": [["Rb", "4e", 0, 0, 0.3605], ["Cd", "2a", 0, 0, 0], ["Cl", "4c", 0, 0.5, 0], ["Cl", "4e", 0, 0, 0.1613]], "relaxed_in": "r²SCAN+rVV10", "starting_structure": "a calculated one from the Materials Project"}, "values": {"static_permittivity": 9.04, "electronic_permittivity": 2.67, "ionic_permittivity": 6.37, "refractive_index": 1.63, "principal_refractive_indices": [1.619, 1.642, 1.642], "birefringence": 0.022, "reflectance_below_the_gap": 0.058, "electronic_polarisability_Å3_per_formula_unit": 18.4, "static_permittivity_tensor": [[11.0, 0, 0], [0, 11.0, 0], [0, 0, 5.13]], "electronic_permittivity_tensor": [[2.69, 0, 0], [0, 2.69, 0], [0, 0, 2.62]], "born_charges_e": [{"site": "Rb", "mean": 1.22, "tensor": [[1.19, 0, 0], [0, 1.19, 0], [0, 0, 1.26]]}, {"site": "Cd", "mean": 2.43, "tensor": [[2.56, 0, 0], [0, 2.56, 0], [0, 0, 2.17]]}, {"site": "Cl1", "mean": -1.24, "tensor": [[-0.96, 0, 0], [0, -2.01, 0], [0, 0, -0.74]]}, {"site": "Cl2", "mean": -1.19, "tensor": [[-0.99, 0, 0], [0, -0.99, 0], [0, 0, -1.6]]}], "infrared_active_frequencies_cm-1": [44, 81, 93, 104, 117, 219, 272], "permittivity_that_each_adds": [3.03, 1.04, 0.1, 1.23, 0.49, 0.25, 0.24], "other_optical_frequencies_cm-1": [47, 78, 94, 98, 213], "highest_polar_longitudinal_frequency_cm-1": 293}, "ground_state": {"method": "r²SCAN+rVV10", "program": "dft", "energy_above_hull_meV_per_atom": 16, "magnetic_order": "none"}, "notes_on_the_results": {"notes": ["Of the 6.37 that the ions add to the mean permittivity, 3.03 comes from the vibration at 44 cm⁻¹ (kinetic energy 49% Rb, 35% Cl and 17% Cd), 1.23 from that at 104 cm⁻¹ (86% Cl) and 1.04 from that at 81 cm⁻¹ (58% Cl and 39% Cd). The polar vibrations' mean frequency, weighted by what each adds and taken over inverse squares, is 59 cm⁻¹.", "The lowest optical vibration's kinetic energy is 49% Rb, 35% Cl and 17% Cd, and the highest one's 88% Cl and 12% Cd.", "The structure's symmetry forbids piezoelectricity.", "The remaining notes are on the crystal's structure and ground state.", "Learned potentials relaxed some other structures of this formula and put them higher, and DFT didn't calculate them, so one may still be lower."]}, "run_times": {"this_property": ["r²SCAN+rVV10 finite-difference Γ-point phonons with their ground state (7 atoms, 75 k-points): 20 s on 16 vCPUs (AMD EPYC).", "r²SCAN DFPT permittivity and Born charges with their ground state (7 atoms, 75 k-points, further k-points of its own for the field's response): 25 s on 4 vCPUs (AMD EPYC).", "Together these used 7.0 vCPU-minutes."]}}